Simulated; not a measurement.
{"formula": "C32H20N4", "space_group": "P-1", "property": "spin–orbit splittings at the band edges", "method": {"name": "r²SCAN with spin–orbit coupling", "program": "dft", "known_error": "In our tests on 11 semiconductors with no atom heavier than tellurium, r²SCAN's split-off energies were typically 5% under the measured ones (in Carrier and Wei, arXiv:cond-mat/0403409), while its gaps are usually too narrow, and its spin splittings have had only one test against measurement (Sakano et al., arXiv:1205.3005)."}, "notes": ["The bands, and so the gap, were made self-consistent with spin–orbit coupling, with no atom moved.", "The crystal has an inversion, which with time reversal keeps every level twofold, so no band's spins are split.", "Coordinates of k are in the reciprocal axes of the conventional cell."], "caution": "The crystal's structure or ground state is in some doubt; see the notes after the results.", "values": {"r²SCAN_gap_without_the_coupling_eV": 1.78, "r²SCAN_gap_with_the_coupling_eV": 1.78, "valence_top_at": "zone-boundary point k = (0, 0, 0.5)", "conduction_bottom_at": "zone-boundary point k = (0.5, 0, 0)", "valence_spin_splitting_meV": 0, "valence_spin_splitting_coefficient_α_eV_Å": 0, "conduction_spin_splitting_meV": 0, "conduction_spin_splitting_coefficient_α_eV_Å": 0}, "structure": {"cell": {"a": 5.939, "b": 9.423, "c": 10.474, "alpha": 96.14, "beta": 99.18, "gamma": 101.2}, "sites": [["C", "2i", 0.0259, 0.3039, 0.1325], ["C", "2i", 0.0582, 0.0733, 0.0085], ["C", "2i", 0.0787, 0.4626, 0.8419], ["C", "2i", 0.1521, 0.603, 0.213], ["C", "2i", 0.1424, 0.6119, 0.8833], ["C", "2i", 0.2128, 0.9489, 0.8642], ["C", "2i", 0.2279, 0.0888, 0.9292], ["C", "2i", 0.2411, 0.8, 0.6566], ["C", "2i", 0.2578, 0.3688, 0.1853], ["C", "2i", 0.2848, 0.1768, 0.536], ["C", "2i", 0.3207, 0.5189, 0.2253], ["C", "2i", 0.3106, 0.0334, 0.3315], ["C", "2i", 0.3387, 0.9114, 0.7624], ["C", "2i", 0.3645, 0.7709, 0.5593], ["C", "2i", 0.4098, 0.1467, 0.4352], ["C", "2i", 0.4357, 0.006, 0.2347], ["H", "2i", 0.0651, 0.7374, 0.6486], ["H", "2i", 0.1369, 0.9686, 0.3278], ["H", "2i", 0.1989, 0.7194, 0.2469], ["H", "2i", 0.2085, 0.3963, 0.8523], ["H", "2i", 0.2853, 0.6859, 0.4778], ["H", "2i", 0.3212, 0.6642, 0.9271], ["H", "2i", 0.3407, 0.1864, 0.9121], ["H", "2i", 0.3852, 0.3009, 0.1988], ["H", "2i", 0.3574, 0.9207, 0.1532], ["H", "2i", 0.5003, 0.5695, 0.2691], ["N", "2i", 0.0376, 0.8498, 0.9034], ["N", "2i", 0.1849, 0.2036, 0.6188]], "relaxed_in": "r²SCAN+rVV10", "starting_structure": "a measured one from the Crystallography Open Database"}, "ground_state": {"method": "r²SCAN+rVV10", "program": "dft", "energy_above_hull_meV_per_atom": 232, "magnetic_order": "none"}, "notes_on_the_results": {"notes": ["Without the coupling, neither edge is a threefold level that lies clear of the other bands, so no split-off energy is given.", "The remaining notes are on the crystal's structure and ground state.", "In our tests on crystals of molecules, so narrow a gap in r²SCAN+rVV10 was typically 25 to 40% narrower than HSE06's, which may itself be too narrow."]}, "run_times": {"this_property": ["r²SCAN single point, 2 runs (56 atoms): 7 s (16 k-points) and 15 s (72 k-points) on 16 vCPUs (AMD EPYC).", "r²SCAN single point with band energies, 2 runs (56 atoms, 16 k-points): 11 s (bands at 29 k-points) and 29 s (bands at 93 k-points) on 16 vCPUs (AMD EPYC).", "r²SCAN+SOC single point with band energies (56 atoms, 16 k-points, with a search for the band edges over many further k-points): 66 s on 16 vCPUs (AMD EPYC).", "Together these used 34 vCPU-minutes."]}}